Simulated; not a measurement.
{"property": "migration barrier of a dopant or an impurity", "host": "LiTaO3", "host_structure": "rhombohedral", "guest": "He", "defect": "interstitial He", "charge": 0, "unpaired_electrons": 0, "choice_of_charge": "Only this charge was tried. It needn't be the stable one at a given Fermi level.", "definition": "The highest point of the lowest path that was found on which the guest can travel without end in at least one direction, counted from the defect's lowest form (a form is a relaxed local minimum), at a fixed charge and spin. As for diffusion in equilibrium, the path needn't pass through that form, though a guest that starts there has to get out of it first. The guest may take a host atom's site while that atom stays beside it (within 3.3 Å for the lowest form, unless the path has a lower one, and about 4.7 Å on the way, or 0.3 Å more in the larger cell). It leaves out the energy to form the defect, and any trapping at others.", "method": "Plane-wave PAW DFT in our DFT code, on the host's r²SCAN lattice, with the supercell fixed and all atoms free. Forms were relaxed from many starts and joined by climbing-image elastic bands, in r²SCAN at 420 eV, in 80 sites with one mean-value k-point. The search then went on from its low forms and hops in 250 sites with the Γ point. In all it took 86 relaxations and 45 bands in r²SCAN. r²SCAN's barrier is from single points on the deciding structures, at 520 eV with one mean-value k-point. HSE06's adds to each of those the change from r²SCAN to HSE06 in the 80-site cell, where both relaxed the forms and the bands. HSE06 had no search of its own. The barrier has no spin polarisation. Single points at 420 eV, with the searches' k-points, then tested the lowest form and the highest saddle against r²SCAN's triplet and, if that lay under 2.5 eV above, against a start with opposite spins. Warnings about magnetism can come from those. There is no zero-point, thermal, spin–orbit or added dispersion term.", "known_errors": "Against measured barriers of interstitials, r²SCAN missed 13 in covalent semiconductors, mostly silicon, by 0.11 eV on average (at worst 0.75 too low); 5 of H, Li and He in TiO₂, SnO₂ and In₂O₃ by 0.42 eV on average (at worst 1.15 too low); and 10 loosely measured ones, most in nitrides, by 0.43 eV on average (at worst 1.15 too low). HSE06 did about as well. None was of a halogen or in HfO₂, ZrO₂ or Al₂O₃, and a measured barrier can include trapping or be along a harder direction. The search can miss a lower form or path. A second one, with other random starts and twice the effort, moved 3 of 97 barriers by over 0.1 eV. VASP, on the same structures, came within 0.02 eV of 18 r²SCAN barriers of closed-shell defects in hosts with a gap, on average, and 0.11 at worst.", "migration_barrier_eV": {"r2SCAN": 1.1, "HSE06": 1.09}, "r2SCAN_barrier_is_for_travel": "in all three dimensions", "directions": {"about": "These are r²SCAN's as relaxed, and those by extent count from form A. Directions and planes are in the conventional cell, and stand for their equivalents, which together may span more dimensions than one path does. All but the lowest had a lighter search, and so are upper bounds.", "r2SCAN_barriers_by_extent_of_travel_eV": {"in all three dimensions": 1.11}}, "path": {"about": "Structures and energies here are r²SCAN's as relaxed, before the final single points, and energies count from form A. A letter stands for all of a form's copies by symmetry, and a hop may be taken either way. Up to five of the lowest forms are listed, with those on the path. Other atoms than those named may lie well off their sites.", "forms": {"A": {"r2SCAN_energy_eV": 0.0, "is": "He between the sites. Nearest to the guest are 1 Li at 1.66 Å."}, "B": {"r2SCAN_energy_eV": 0.18, "is": "He on a site of Li, with a displaced Li atom 1.6 Å from it. Nearest to the guest are 1 Li at 1.60 Å."}}, "hops": [{"hop": 1, "between": ["A", "B"], "largest_moves": "He by 3.0 Å and Li by 1.3 Å", "r2SCAN_energies_along_it_eV": [0.0, 0.13, 0.4, 0.79, 1.11, 0.81, 0.44, 0.18], "is_the_highest": true}], "a_sequence_of_hops_that_repeats": [1, 1], "at_the_highest_saddle": "Nearest to the guest are 2 O at 1.92 to 1.95 Å, 1 Li at 2.10 Å, 2 O at 2.24 to 2.30 Å and 1 Li at 2.37 Å."}, "r2SCAN_as_relaxed_by_sites_in_the_supercell_eV": {"80": 1.1, "250": 1.11, "80, for the larger cell's form and saddle": 1.1}, "structures": {"about": "The cells are the host's r²SCAN ones. The atoms are those within 4.5 Å of the guest, in Å from it, as r²SCAN relaxed them. The saddle needn't lie beside the lowest form.", "space_group": "R3c (161)", "conventional_cell_ang": [[5.137, 0.0, 0.0], [-2.568, 4.449, 0.0], [0.0, 0.0, 13.802]], "supercell_ang": [[0.0, 0.0, -13.802], [0.0, 14.829, 4.601], [12.842, 7.414, -4.601]], "lowest_form": ["He 0.00 0.00 0.00", "Li 0.00 0.00 -1.66", "O 1.03 -1.73 -0.82", "O -2.01 -0.03 -0.82", "O 0.98 1.76 -0.82", "O -1.03 1.32 1.54", "O -0.63 -1.55 1.54", "O 1.66 0.23 1.54", "Ta 0.00 0.00 2.49", "Ta 0.00 -2.98 0.17", "Ta 2.58 1.49 0.17", "Ta -2.58 1.49 0.17", "Li 2.57 -1.48 0.86", "Li -2.57 -1.49 0.86", "Li 0.00 2.97 0.86", "O -1.64 -2.74 -0.78", "O 3.19 -0.05 -0.78", "O -1.55 2.79 -0.78", "O 1.55 -0.17 -3.09", "O -0.93 -1.26 -3.09", "O -0.63 1.43 -3.09", "Ta 2.57 -1.49 -2.14", "Ta -2.58 -1.48 -2.14", "Ta 0.01 2.98 -2.14", "O 1.57 -3.13 1.51", "O -3.50 0.21 1.51", "O 1.93 2.93 1.51", "O -1.56 -0.16 3.82", "O 0.92 -1.27 3.82", "O 0.64 1.44 3.82", "Li -2.56 1.48 3.15", "Li 0.00 -2.96 3.16", "Li 2.56 1.48 3.16", "Ta 0.00 0.00 -4.47"], "highest_saddle": ["He 0.00 0.00 0.00", "O -0.80 0.99 -1.44", "O 0.80 -0.94 1.51", "Li -1.26 -0.74 1.51", "O -0.33 -1.93 -1.09", "O 0.27 1.96 1.17", "Li 1.29 0.81 -1.82", "Ta 1.28 -2.22 -0.08", "O 2.26 -0.87 -1.03", "Ta -1.31 2.28 -0.16", "O -2.21 0.97 1.20", "Ta 1.33 0.76 2.24", "Ta -1.30 -0.71 -2.43", "O -2.87 -0.87 -1.13", "O 2.94 0.96 1.25", "O 0.35 -0.50 -3.39", "O 2.19 2.46 -1.06", "O -2.29 -2.37 1.26", "O -0.31 0.58 3.50", "O 0.33 -3.53 1.20", "O -0.28 3.63 -1.03", "Li -1.29 2.25 2.85", "Li 1.29 -2.16 2.99", "O 2.91 -2.41 1.19", "Li 1.26 3.71 0.57", "Li 3.85 -0.72 0.57", "O -3.01 2.51 -1.02", "O 0.67 2.23 -3.39", "O -2.34 0.55 -3.46", "O -0.68 -2.23 3.51", "Li -1.27 -3.67 -1.72", "O 2.23 -0.47 3.64", "Li -3.87 0.79 -1.74", "O 1.91 -3.73 -1.05", "O -1.92 3.70 1.24", "Ta -3.83 -2.17 -0.12", "O 2.83 0.60 -3.35", "Ta 3.85 2.26 -0.11", "Ta -3.86 0.78 2.17"]}, "warnings_in_any_run_including_those_set_aside": {"cutoff_below_recommended": "The cutoff of 420 eV is below the recommended 700 eV.", "changed_orbitals": "An atom's p, d or f electrons moved to other orbitals or atoms between two SCF runs.", "barrier_in_doubt": "The path is highest at an end point, so it has no barrier, to the accuracy of force_tolerance.", "neb_end_point": "The last end point is at least 0.179 eV higher than another geometry on the same side of the energy maximum, so the barrier from this end point is underestimated.", "lost_moment": "An atom or the cell lost its initial magnetic moment."}, "run_times": ["a first look at one charge, with several r²SCAN relaxations side by side, in our DFT code (81 atoms): 153 s on 16 vCPUs (AMD EPYC).", "a stretch of the search, which is many r²SCAN relaxations and elastic bands, in our DFT code, 2 runs (81 to 251 atoms): 4,466 to 4,871 s each on 16 vCPUs (AMD EPYC).", "r²SCAN single point, in our DFT code, 2 runs (81 atoms): 14 to 15 s each on 16 vCPUs (AMD EPYC).", "r²SCAN single point, at the higher cutoff and on the finer mesh, in our DFT code, 4 runs (251 atoms): 57 to 76 s each on 16 vCPUs (AMD EPYC).", "relaxations in r²SCAN and then in HSE06, in our DFT code, 2 runs (81 atoms): 111 to 114 s each on 16 vCPUs (AMD EPYC).", "elastic bands in r²SCAN and then in HSE06, with their ends' relaxations, in our DFT code, 2 runs (81 atoms): 424 to 589 s each on 16 vCPUs (AMD EPYC).", "HSE06 single point, in our DFT code (81 atoms): 99 s on 16 vCPUs (AMD EPYC).", "r²SCAN single points that test a closed shell against spin-polarised states, in our DFT code, 3 runs (81 to 251 atoms): 33 to 154 s each on 16 vCPUs (AMD EPYC)."]}